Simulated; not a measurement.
{"formula": "Y5Mg4Cu", "space_group": "P4/mmm", "property": "Bader charges", "method": {"name": "r²SCAN, with Bader's analysis of the density", "program": "our DFT code", "known_error": "In our tests on over 100 crystals, our DFT code's and VASP's mean charges of an element differed by 0.01 e in the median, and by about 0.3 e at most, in perchlorates, where our DFT code's match a calculation with all the electrons."}, "notes": ["Sites are numbered by element in the order of the structure's list, and are given only where an element's atoms differ by 0.05 e or more.", "A Bader charge is not an oxidation state: in a salt it's usually smaller, and in an alloy it also counts how the atoms share the space.", "Our own script averages the atoms' charges, and gives any maximum of the density on a bond between two like atoms of a non-metal or metalloid to those atoms.", "Electrons between the atoms, as in an electride, count as an atom's unless the density has a maximum there."], "caution": "The crystal's structure or ground state is in some doubt; see the notes after the results.", "structure": {"cell": {"a": 3.667, "c": 19.487}, "sites": [["Y", "1a", 0, 0, 0], ["Y", "2g", 0, 0, 0.2072], ["Y", "2g", 0, 0, 0.4162], ["Mg", "2h", 0.5, 0.5, 0.1038], ["Mg", "2h", 0.5, 0.5, 0.3095], ["Cu", "1d", 0.5, 0.5, 0.5]], "relaxed_in": "r²SCAN", "starting_structure": "a calculated one from the Alexandria database"}, "values": {"mean_charges_e": {"Y": 1.09, "Mg": -0.89, "Cu": -1.92}, "charges_of_unlike_sites_e": {"Y1": 0.98, "Y2": 0.96, "Y3": 1.29, "Mg1": -0.94, "Mg2": -0.84}, "mean_basin_volumes_Å3": {"Y": 22.3, "Mg": 30.0, "Cu": 30.3}}, "ground_state": {"method": "r²SCAN", "program": "our DFT code", "energy_above_hull_meV_per_atom": 21, "magnetic_order": "ferromagnetic", "kind_of_order_is_decided_in_this_method": false}, "notes_on_the_results": {"notes": ["The remaining notes are on the crystal's structure and ground state.", "The magnetic order is undecided, since a rougher run with opposed spins, which are slight within the atomic spheres, ended near or below parallel spins and wasn't followed up. DFT often gives a metal weak moments that the real one lacks, so this one's may not be real."]}, "run_times": {"this_property": ["Our DFT code, r²SCAN single point with Bader charges (10 atoms, 392 k-points, spin-polarised): 30 s on 16 vCPUs (AMD EPYC)."]}}